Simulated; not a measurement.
{"formula": "TaZn3", "space_group": "Pm-3m", "property": "electric field gradients and quadrupole couplings", "method": {"name": "r²SCAN", "program": "dft", "known_error": "In our tests on 74 crystals, 83 quadrupole couplings of various elements lay typically 10% from the measured ones, and within 25% four times in five, though small ones can be far off."}, "notes": ["The gradients are for atoms at rest. Vzz is the tensor's principal value of largest size. A coupling is the size of eQVzz/h, for the isotope's tabulated quadrupole moment Q (Stone, IAEA, INDC(NDS)-0833, 2021).", "Spin–orbit coupling is left out, which can move the gradients at and beside Ta. In our tests it moved some heavy elements' by next to nothing, and Bi's in Bi₂Se₃ by over half."], "values": {"sites": {"Ta": {"Vzz_1e21_V_per_m2": 0.0}, "Zn": {"Vzz_1e21_V_per_m2": 6.91, "asymmetry": 0.0, "Vzz_axis": "along ⟨100⟩", "isotope": "67Zn", "quadrupole_coupling_size_MHz": 20.4, "highest_NQR_line_MHz": 6.12}}}, "structure": {"cell": {"a": 3.887}, "sites": [["Ta", "1a", 0, 0, 0], ["Zn", "3c", 0, 0.5, 0.5]], "relaxed_in": "r²SCAN", "starting_structure": "a calculated one from the Materials Project"}, "ground_state": {"method": "r²SCAN", "program": "dft", "energy_above_hull_meV_per_atom": 14, "magnetic_order": "none"}, "notes_on_the_results": {"notes": ["Among the atoms of Zn, Vzz lies along 3 different directions."]}, "run_times": {"this_property": ["r²SCAN single point with electric field gradients, 2 runs (4 atoms): 10 s (6,912 k-points) and 21 s (19,652 k-points) on 4 vCPUs (AMD EPYC)."]}}